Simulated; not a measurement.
{"formula": "LaCuAu11", "space_group": "C2/m", "property": "orbital make-up of the electronic states", "method": {"name": "r²SCAN, with Löwdin's projections of the states", "program": "our DFT code", "known_error": "In our tests on 61 crystals, our DFT code and VASP agreed within 0.05 eV on a centre and 1 point on a share nine times in ten, but another choice of orbitals often changes a share by 10 to 60% of itself, and typically moves a centre by 0.1 eV, or by 0.3 for an early metal's d and 0.7 for a metal's p."}, "notes": ["Our DFT code projects the states on free atoms' orbitals, made orthogonal by Löwdin's method, and our own script averages over energy, so counts and shares are approximate.", "A shell's centre is the mean energy of the middle 80% of its filled states, over all its element's atoms, and its marks are the means around their 10% and 90% points. Its count includes its share of the bonds, so a formally empty shell has one too.", "Energies are from the Fermi level, and states are counted down to −12 eV, or −17 for La 5d. A shell may have gaps between its marks, so its centre is a mean and needn't be a level. Weight in a distant band can pull a mark far out, and the centre too.", "Densities of states are of both spins, and are converged to about 5%, except beside narrow peaks and in dips. Those at the Fermi level are averaged over about 0.1 eV, so beside a steep edge they take in its tail.", "The d shell of La is wide enough to take in part of the neighbours' states, so its weight in the filled states and at the Fermi level can be too high.", "The f shell of La is empty in the free atom, so its count is mixed in from other states, and its weight in the filled states and at the Fermi level depends much on the projection.", "These states are calculated without spin–orbit coupling, which would split Au 5d."], "caution": "Some of these results are doubtful; see the notes after them.", "values": {"filled_shells": {"La 5d": {"electrons_per_atom": 2.0, "centre_eV": -3.56, "lower_mark_eV": -6.7, "upper_mark_eV": -0.4}, "La 4f": {"electrons_per_atom": 0.2, "centre_eV": -2.66, "lower_mark_eV": -5.7, "upper_mark_eV": -0.3}, "Cu 3d": {"electrons_per_atom": 9.8, "centre_eV": -2.54, "lower_mark_eV": -4.5, "upper_mark_eV": -1.8}, "Au 5d": {"electrons_per_atom": 9.7, "centre_eV": -4.44, "lower_mark_eV": -6.4, "upper_mark_eV": -2.5}}, "states_at_the_fermi_level_per_eV_per_atom": 0.29, "mean_states_per_eV_per_atom_in_ranges_from_the_fermi_level": {"−1.5 to 0 eV": 0.3, "−0.3 to 0 eV": 0.28, "0 to 0.3 eV": 0.27, "0 to 1.5 eV": 0.45}, "shares_at_the_fermi_level_percent": {"Au 5d": 22, "La 5d": 16, "Cu 3d": 3, "La 4f": 3, "the rest": 57}, "states_at_the_fermi_level_per_eV_per_atom_of_its_element": {"La 5d": 0.58, "La 4f": 0.094, "Cu 3d": 0.12, "Au 5d": 0.075}}, "structure": {"cell": {"a": 5.531, "b": 13.456, "c": 7.082, "beta": 112.07}, "sites": [["La", "2a", 0, 0, 0], ["Cu", "2d", 0, 0.5, 0.5], ["Au", "2c", 0, 0, 0.5], ["Au", "4e", 0.25, 0.25, 0], ["Au", "8j", 0.0977, 0.3947, 0.2194], ["Au", "8j", 0.1874, 0.1686, 0.3542]], "relaxed_in": "r²SCAN", "starting_structure": "a calculated one from the Alexandria database"}, "ground_state": {"method": "r²SCAN", "program": "our DFT code", "energy_above_hull_meV_per_atom": 12, "magnetic_order": "none"}, "notes_on_the_results": {"notes": ["Within 1.5 eV of the Fermi level the density of states, per eV and atom and averaged over about 0.1 eV, is highest (1.16) at the upper end of that range. Within 1.5 eV of the Fermi level it is lowest (0.25) at −0.35 eV.", "The rest of the states lies in shells that aren't named, such as most elements' outer s, or in no orbital, as between the atoms. At the Fermi level it is so large that the named shells are a poor description. Most metals' empty p shells aren't projected on, so their neighbours' counts and shares take in part of that weight."]}, "run_times": {"this_property": ["Our DFT code, r²SCAN single point with density of states (13 atoms, 384 k-points, 1,960-point k-mesh for the density of states): 2.0 min on 16 vCPUs (AMD EPYC)."]}}